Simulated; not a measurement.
{"formula": "Ge2TeSe", "space_group": "R-3m", "property": "core-level binding energy in X-ray photoemission", "of": {"line": "Te 3d5/2"}, "method": {"name": "HSE06 without the valence electrons' spin–orbit coupling, with a core electron taken out of one atom in a supercell of 48 atoms, and the valence electrons relaxed (ΔSCF)", "program": "dft", "known_error": "In our tests without moments, this calculation in HSE06 put 15 measured lines of elements past Ti too low by 0.4 to 2.8 eV, so only differences between one element's crystals should be set against measurements."}, "notes": ["The hole leaves the supercell charged. The DFT code adds 0.03 eV for its periodic images, with the electrons' permittivity of 58.9 to 61.2 that it gives in r²SCAN.", "Counted from the valence band's top, an energy tells as much of that top as of the atom's charge, and a spectrum that is counted from the Fermi level would lie higher.", "If the valence band's top is mainly of the p states of Te, spin–orbit coupling would raise it, and the energy with it, by tenths of an eV.", "The energies are the calculation's own, with no measured line to set their scale. In the supercell, the DFT code's search for a lower state of the electrons was off. Satellites, vibrations and surfaces are left out.", "The remaining notes are on the crystal's structure and ground state.", "The ground state's two gaps alone don't show whether spin–orbit coupling has inverted the bands.", "With spin–orbit coupling a gap in r²SCAN is usually too narrow, unless the bands are inverted, so it needn't be nearer the real one than the gap without."], "caution": "The crystal's structure or ground state is in some doubt; see the notes after the results.", "structure": {"cell": {"a": 4.108, "c": 20.02}, "sites": [["Ge", "6c", 0, 0, 0.2447], ["Te", "3a", 0, 0, 0], ["Se", "3b", 0, 0, 0.5]], "relaxed_in": "r²SCAN", "starting_structure": "a calculated one from the Materials Project"}, "values": {"binding_energy_from_the_valence_band_top_eV": 569.67, "counted_from": "the valence band's top"}, "ground_state": {"method": "r²SCAN", "program": "dft", "energy_above_hull_meV_per_atom": 97, "magnetic_order": "none"}, "notes_on_the_results": {"notes": ["The same calculation in plain r²SCAN gives 572.54 eV. Part of that difference is the core's own, and alike in all of the element's crystals.", "The remaining notes are on the crystal's structure and ground state.", "In r²SCAN, a gap as narrow as this crystal's is often half the real one, or less."]}, "run_times": {"this_property": ["HSE06 single point (4 atoms, 96 k-points): 12 s on 16 vCPUs (AMD EPYC).", "r²SCAN DFPT permittivity and Born charges with their ground state (4 atoms, 392 k-points, 16,807-point k-mesh for the density and further k-points of its own for the field's response): 1.9 min on 16 vCPUs (AMD EPYC).", "pydefect, image-charge correction: 2 s on 4 vCPUs (AMD EPYC).", "HSE06 ΔSCF core-level binding energy from a ground state and a spin-polarised core-hole run (48 atoms, 8 k-points): 80 min on 32 vCPUs (Intel Xeon).", "r²SCAN single point (4 atoms, 96 k-points): 8 s on 4 vCPUs (AMD EPYC).", "r²SCAN ΔSCF core-level binding energy from a ground state and a spin-polarised core-hole run (48 atoms, 8 k-points): 1.8 min on 16 vCPUs (AMD EPYC).", "Together these used 44 vCPU-hours."]}}